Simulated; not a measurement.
{"formula": "ThAl4C4", "space_group": "I4/m", "property": "Seebeck coefficient against doping and temperature", "of": {"carriers": "electrons"}, "method": {"name": "Boltzmann equation at a constant relaxation time, on HSE06's bands with spin–orbit coupling, as our own script fitted them to its levels and r²SCAN's", "program": "The DFT code and BoltzTraP2 26.3.1", "known_error": "In our tests on five undoped semimetals at 300 K, it had the wrong sign in two, and missed the measured coefficients by 8 to 79 μV/K, while it gave another, Fe₂VAl, a false gap of about 1 eV. In later tests with the DFT code on ScAs and WSi₂, whose bands overlap by over 1 eV, it had the right signs, and missed their small coefficients by up to 7 μV/K. In our tests on 16 doped crystals with gaps under 1 eV in r²SCAN, it missed 66 measured coefficients by 20 μV/K in the median, and nine in ten by under 70."}, "notes": ["BoltzTraP2 interpolated the bands from 321 k-points that symmetry leaves distinct, and misses further points near the edges by about 1 meV.", "Each mass is that of one parabolic band with as many electrons and the same conductivity or Seebeck coefficient. Those are of the electrons alone, and count the undoped crystal's own among them.", "The values without an axis are for grains of all orientations side by side.", "While one sign of carrier conducts, the coefficient depends on how the relaxation time changes with energy, and not on its length. The second set of values has scattering in proportion to the density of states, which in doped crystals missed measurements by more, nearly always falling short, and sometimes had the wrong sign.", "The highest power factor is sought among the dopings of 10¹⁷ to 10²¹ per cm³ that give the coefficient the carriers' own sign, and leave the Fermi level within 0.5 eV of the gap.", "Doping only moves the Fermi level in the static crystal's bands, which is crude at 10²¹ per cm³. Phonon drag and polarons are left out, and whether the crystal can be so doped or so heated isn't calculated."], "caution": "Some of these results are doubtful; see the notes after them.", "values": {"net_doping_per_cm3": [1e+18, 1e+19, 1e+20, 1e+21], "seebeck_coefficient_microvolt_per_K": {"300 K": [-522, -328, -148, -25], "600 K": [-199, -356, -214, -50], "900 K": [-101, -159, -234, -72]}, "seebeck_coefficient_with_scattering_by_density_of_states_microvolt_per_K": {"300 K": [-460, -269, -113, -20], "600 K": [-188, -326, -194, -41], "900 K": [-179, -214, -225, -58]}, "seebeck_coefficient_by_axis_microvolt_per_K": {"a": {"300 K": [-511, -317, -138, -24], "600 K": [-50, -311, -204, -47], "900 K": [39, -33, -212, -64]}, "c": {"300 K": [-533, -338, -157, -25], "600 K": [-377, -393, -222, -52], "900 K": [-275, -294, -251, -77]}}, "conductivity_over_relaxation_time_1e18_per_ohm_m_s": {"300 K": [0.057, 0.57, 5.3, 43], "600 K": [0.27, 0.58, 5.0, 43], "900 K": [1.5, 1.6, 5.0, 42]}, "conductivity_over_relaxation_time_by_axis_1e18_per_ohm_m_s": {"a": {"300 K": [0.042, 0.41, 3.7, 26], "600 K": [0.22, 0.4, 3.2, 25], "900 K": [1.2, 1.3, 3.1, 24]}, "c": {"300 K": [0.089, 0.88, 8.7, 79], "600 K": [0.36, 0.95, 8.5, 79], "900 K": [2.0, 2.4, 8.6, 78]}}, "undoped_seebeck_coefficient_microvolt_per_K": {"300 K": -238, "600 K": -142, "900 K": -94}, "undoped_seebeck_coefficient_with_scattering_by_density_of_states_microvolt_per_K": {"300 K": 14, "600 K": -140, "900 K": -174}, "undoped_seebeck_coefficient_by_axis_microvolt_per_K": {"a": {"300 K": -42, "600 K": 16, "900 K": 47}, "c": {"300 K": -529, "600 K": -352, "900 K": -272}}, "undoped_conductivity_over_relaxation_time_1e18_per_ohm_m_s": {"300 K": 0.0028, "600 K": 0.25, "900 K": 1.5}, "undoped_conductivity_over_relaxation_time_by_axis_1e18_per_ohm_m_s": {"a": {"300 K": 0.0025, "600 K": 0.21, "900 K": 1.2}, "c": {"300 K": 0.0033, "600 K": 0.32, "900 K": 2.0}}, "undoped_carriers_of_each_sign_per_cm3": {"300 K": 3e+16, "600 K": 3.2e+18, "900 K": 2e+19}, "fermi_level_above_the_conduction_band_bottom_eV": {"300 K": [-0.09, -0.03, 0.05, 0.3], "600 K": [-0.17, -0.12, 0.01, 0.3], "900 K": [-0.17, -0.15, -0.03, 0.29]}, "conductivity_mass_in_electron_masses": {"300 K": [0.49, 0.5, 0.53, 0.65], "600 K": [0.55, 0.55, 0.57, 0.66], "900 K": [0.59, 0.59, 0.6, 0.67]}, "seebeck_mass_in_electron_masses": {"300 K": [1.3, 1.3, 1.3, 0.82], "600 K": [1.2, 1.2, 1.2, 0.84], "900 K": [1.1, 1.1, 1.1, 0.83]}, "highest_power_factor_over_relaxation_time_1e10_W_per_m_K2_s": {"300 K": 12, "600 K": 24, "900 K": 35}, "doping_at_that_power_factor_per_cm3": {"300 K": 1e+20, "600 K": 2e+20, "900 K": 3e+20}, "seebeck_coefficient_at_that_power_factor_microvolt_per_K": {"300 K": -148, "600 K": -165, "900 K": -162}, "gap_of_these_bands_eV": 0.35}, "structure": {"cell": {"a": 8.223, "c": 3.333}, "sites": [["Th", "2a", 0, 0, 0], ["Al", "8h", 0.1798, 0.3584, 0], ["C", "8h", 0.2475, 0.5892, 0]], "relaxed_in": "r²SCAN", "starting_structure": "a calculated one from the Materials Project"}, "ground_state": {"method": "r²SCAN", "program": "dft", "energy_above_hull_meV_per_atom": 0, "magnetic_order": "none"}, "notes_on_the_results": {"notes": ["The bands are r²SCAN's, corrected by a fit to HSE06's own levels at 63 k-points. Near the edges the fit misses a point that is left out of it by about 2 meV, on average.", "The bands have a gap of 0.35 eV, against a gap of 0.13 eV in r²SCAN with spin–orbit coupling. HSE06 places f bands only roughly, so these results would be unreliable if the narrow f bands of Th lay near a band edge, which this calculation doesn't tell.", "Within 0.3 eV of their bottom, the conduction bands have minima at a point near k = (0.03, 0.67, 0) (4 valleys). Here k is in the reciprocal axes of the conventional cell. Valleys with a barrier of under 15 meV between them count as one.", "The undoped crystal's own electrons and holes change the coefficient by 10 μV/K or more up to 10¹⁹ per cm³ at 600 K and up to 10²⁰ at 900 K, and the second set's often at heavier doping and lower temperature too. Those values hang on the gap, and on giving electrons and holes the same relaxation time.", "The undoped values hang on the gap, and the coefficient above all on the assumption that electrons and holes have the same relaxation time. At 300 K the two sets disagree even in its sign, so the bands alone don't settle it. At 300 K they hold only for a perfect crystal, since a real one's defects can outnumber so few carriers.", "The remaining notes are on the crystal's structure and ground state.", "In r²SCAN, a gap as narrow as this crystal's is often half the real one, or less."]}, "run_times": {"this_property": ["r²SCAN+SOC single point with band energies, 5 runs (9 atoms, 160 k-points): from 6 s (bands at 18 k-points) to 11 s (bands at 140 k-points) on 16 vCPUs (AMD EPYC), summing to 44 s.", "Gaussian-process model of a hybrid's correction to the bands, 3 runs: 1 to 2 s each on 4 vCPUs (Intel Xeon), summing to 5 s.", "HSE06+SOC single point with band energies, 2 runs (9 atoms, 81 k-points, light settings): 47 s (bands at 28 k-points) and 53 s (bands at 20 k-points) on 16 vCPUs (AMD EPYC).", "BoltzTraP2, band interpolation and Boltzmann transport (9 atoms, 6 bands, 321 irreducible k-points): 10 s on 4 vCPUs (Intel Xeon).", "BoltzTraP2, band interpolation and search for valleys (9 atoms, 6 bands, 321 irreducible k-points): 5 s on 4 vCPUs (Intel Xeon).", "Together these used 40 vCPU-minutes."]}}